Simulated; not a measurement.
{"formula": "KHC3O2", "space_group": "P2_1/c", "property": "Seebeck coefficient against doping and temperature", "of": {"carriers": "holes"}, "method": {"name": "Boltzmann equation at a constant relaxation time, on r²SCAN's bands with spin–orbit coupling", "program": "The DFT code and BoltzTraP2 26.3.1", "known_error": "In our only tests with gaps over 1 eV in r²SCAN, on three oxides and TiCoSb, whose gaps reach 2.2 eV, it fell short of all 14 measured coefficients, typically by a third. Our checks add no k-points between the lines that a note describes, so a value can occasionally be off by several times what they show, above all where many bands cross near an edge, as in a supercell."}, "notes": ["Each mass is that of one parabolic band with as many holes and the same conductivity or Seebeck coefficient.", "The values without an axis are for grains of all orientations side by side. In so low a symmetry the axes are the conductivity's principal ones, which are found anew at each doping and temperature.", "While one sign of carrier conducts, the coefficient depends on how the relaxation time changes with energy, and not on its length. The second set of values has scattering in proportion to the density of states, which in doped crystals missed measurements by more, nearly always falling short, and sometimes had the wrong sign.", "Doping only moves the Fermi level in the static crystal's bands, which is crude at 10²¹ per cm³. Phonon drag and polarons are left out, and whether the crystal can be so doped or so heated isn't calculated.", "The remaining notes are on the crystal's structure and ground state.", "The gap in r²SCAN is typically 20 to 30% too narrow, by our tests."], "caution": "Some of these results are doubtful; see the notes after them.", "values": {"net_doping_per_cm3": [1e+18, 1e+19, 1e+20, 1e+21], "seebeck_coefficient_microvolt_per_K": {"300 K": [814, 616, 417, 216], "600 K": [820, 622, 423, 219], "900 K": [819, 621, 422, 217]}, "seebeck_coefficient_with_scattering_by_density_of_states_microvolt_per_K": {"300 K": [838, 639, 441, 241], "600 K": [834, 636, 437, 232], "900 K": [827, 630, 431, 226]}, "seebeck_coefficient_by_axis_microvolt_per_K": {"best conducting": {"300 K": [826, 627, 428, 226], "600 K": [824, 625, 426, 221], "900 K": [819, 621, 422, 217]}, "second": {"300 K": [771, 572, 373, 170], "600 K": [796, 597, 398, 195], "900 K": [807, 610, 412, 208]}, "third": {"300 K": [null, null, null, null], "600 K": [null, null, null, null], "900 K": [null, null, null, null]}}, "conductivity_over_relaxation_time_1e18_per_ohm_m_s": {"300 K": [0.00095, 0.0095, 0.095, 0.9], "600 K": [0.00068, 0.0068, 0.068, 0.65], "900 K": [0.00052, 0.0052, 0.052, 0.49]}, "conductivity_over_relaxation_time_by_axis_1e18_per_ohm_m_s": {"best conducting": {"300 K": [0.0021, 0.021, 0.2, 2.0], "600 K": [0.0016, 0.016, 0.16, 1.5], "900 K": [0.0012, 0.012, 0.12, 1.1]}, "second": {"300 K": [0.00058, 0.0058, 0.057, 0.5], "600 K": [0.00031, 0.0031, 0.031, 0.28], "900 K": [0.00022, 0.0022, 0.022, 0.2]}, "third": {"300 K": [null, null, null, null], "600 K": [null, null, null, null], "900 K": [null, null, null, null]}}, "undoped_seebeck_coefficient_microvolt_per_K": {"900 K": -379}, "undoped_seebeck_coefficient_with_scattering_by_density_of_states_microvolt_per_K": {"900 K": -435}, "undoped_seebeck_coefficient_by_axis_microvolt_per_K": {"best conducting": {"900 K": -239}, "second": {"900 K": -716}, "third": {"900 K": null}}, "undoped_conductivity_over_relaxation_time_1e18_per_ohm_m_s": {"900 K": 1.8e-05}, "undoped_conductivity_over_relaxation_time_by_axis_1e18_per_ohm_m_s": {"best conducting": {"900 K": 3.2e-05}, "second": {"900 K": 1.9e-05}, "third": {"900 K": null}}, "undoped_carriers_of_each_sign_per_cm3": {"900 K": 1.1e+16}, "fermi_level_below_the_valence_band_top_eV": {"300 K": [-0.2, -0.14, -0.08, -0.02], "600 K": [-0.43, -0.32, -0.2, -0.07], "900 K": [-0.67, -0.49, -0.31, -0.13]}, "conductivity_mass_in_electron_masses": {"300 K": [30, 30, 30, 31], "600 K": [41, 41, 42, 44], "900 K": [54, 54, 54, 57]}, "seebeck_mass_in_electron_masses": {"300 K": [12, 12, 12, 11], "600 K": [6.3, 6.3, 6.2, 5.6], "900 K": [4.2, 4.2, 4.1, 3.7]}, "highest_power_factor_over_relaxation_time_1e10_W_per_m_K2_s": {"300 K": 4.2, "600 K": 3.1, "900 K": 2.3}, "doping_at_that_power_factor_per_cm3": {"300 K": 1e+21, "600 K": 1e+21, "900 K": 1e+21}, "seebeck_coefficient_at_that_power_factor_microvolt_per_K": {"300 K": 216, "600 K": 219, "900 K": 217}, "gap_of_these_bands_eV": 2.01}, "structure": {"cell": {"a": 3.93, "b": 11.183, "c": 8.36, "beta": 103.4}, "sites": [["K", "4e", 0.2435, 0.1642, 0.46], ["H", "4e", 0.3204, 0.6546, 0.6852], ["C", "4e", 0.3001, 0.6055, 0.4348], ["C", "4e", 0.4025, 0.5894, 0.6053], ["C", "4e", 0.4057, 0.5103, 0.3226], ["O", "4e", 0.1316, 0.6951, 0.367], ["O", "4e", 0.3172, 0.5278, 0.17]], "relaxed_in": "r²SCAN", "starting_structure": "a measured one from the Crystallography Open Database"}, "ground_state": {"method": "r²SCAN", "program": "dft", "energy_above_hull_meV_per_atom": 223, "magnetic_order": "none"}, "notes_on_the_results": {"notes": ["The holes are so heavy that they may hop rather than move in bands, which the calculation assumes.", "The bands have a gap of 2.01 eV, against a gap of 2.01 eV without spin–orbit coupling.", "Within 0.3 eV of their top, the valence bands have maxima at a point near k = (0.15, 0, −0.56) (2 valleys) and at the zone-boundary point k = (0, 0.5, 0.5) (one valley, 0.01 eV lower). Here k is in the reciprocal axes of the conventional cell. Valleys with a barrier of under 15 meV between them count as one. Where two bands cross, the interpolation can make the crossing look like a valley.", "The sums count the calculated bands' states within 1.2 eV of the band edges, with BoltzTraP2's limit on the Fermi function's argument (fd._FD_XMAX) set to 60. For the second set, our script finds the mean squared velocity at each energy in bins of 0.005 meV, on up to eight randomly shifted k-meshes.", "BoltzTraP2 interpolated the bands from 154 k-points that symmetry leaves distinct, and misses further points near the edges by about 1 meV. The crystal's lattice planes lie up to 11.2 Å apart, so each k-point near a band edge was put on a line of 12 across the zone, at right angles to those planes. As a check, the sums were repeated with lines of half as many, and with a Fourier series that is smoother from one line to the next, each time with other random shifts. That changes the given tables of Seebeck coefficients and conductivities by 2% or less, with a coefficient's size taken as at least 86 μV/K and at most 500. Any that it changes by over 5%, or doesn't give, is null, as is an axis's coefficient wherever its conductivity is. So is any mass or power factor that rests on one, or itself changes by over 10%, or whose best doping isn't settled.", "The undoped values hang on the gap, and the coefficient above all on the assumption that electrons and holes have the same relaxation time. At 900 K they hold only for a perfect crystal, since a real one's defects can outnumber so few carriers. At 300 and 600 K so few carriers cross the gap that they aren't given.", "The highest power factor is sought among the dopings of 10¹⁷ to 10²¹ per cm³ that give the coefficient the carriers' own sign, and leave the Fermi level within 0.5 eV of the gap. At 300, 600 and 900 K it is still rising at one of those limits."]}, "run_times": {"this_property": ["r²SCAN+SOC single point with band energies, 2 runs (28 atoms, 24 k-points): 24 s (bands at 40 k-points) and 26 s (bands at 44 k-points) on 16 vCPUs (AMD EPYC).", "r²SCAN+SOC single point with band energies (28 atoms, 24 k-points, bands at 116 k-points): 48 s on 16 vCPUs (Intel Xeon).", "BoltzTraP2, band interpolation and Boltzmann transport, 3 runs (28 atoms, 10 bands): from 14 s (88 irreducible k-points) to 17 s (154 irreducible k-points) on 4 vCPUs (AMD EPYC), summing to 47 s.", "BoltzTraP2, band interpolation and search for valleys (28 atoms, 10 bands, 44 irreducible k-points): 2 s on 4 vCPUs (Intel Xeon).", "Together these used 29 vCPU-minutes."]}}